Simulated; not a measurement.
{"series": "The intrinsic stacking fault on (1 1 1) in fcc Ag(1−x)Sn(x)", "what_changes": "the composition", "about": "These values are gathered from the members' own records, and the series may have further members that aren't given here. A pair of members is compared in the methods that have both. The methods disagree on it if two put it in opposite orders, each by more than any stated margin, and it's otherwise too close to tell if one is within that margin. Signs are counted likewise. A percentage is null where the mean size is within the margin. Agreement between methods doesn't show that they're right.", "quantities": [{"quantity": "the fault's energy, in mJ/m²", "methods_and_checks": ["r²SCAN relaxed a member in our DFT code, with plane waves and PAW, and any other functional is a single point on that structure, scaled to its own volume but for HSE06 and TASK. The changes from the pure host missed their check against six measured alloys, of Cu, Ag, Ni and Ge. All fell, as measured, but five fell too far, and the median error was 91% (19 mJ/m²). In Cu that can take the energy below zero, where the measured ones stay positive. The one semiconductor was GeSi, whose measured change is within its own error. Real alloys needn't be random."], "members": [{"member": "x = 0", "r2SCAN": 15.8, "PBEsol": 21.2, "RPBE": 10.4}, {"member": "x = 0.083", "note": "Its 3 quasirandom cells span 0.2 mJ/m².", "r2SCAN": 1.9, "PBEsol": -3.6, "RPBE": 1.4, "r2SCAN in VASP": 1.6}], "agreement": {"margin": 3.0, "all methods": {"on_each_member's_sign": {"agree": 1, "disagree": 0, "too_close_to_tell": 1}, "on_each_pair's_order": {"agree": 1, "disagree": 0}}, "PBEsol against r2SCAN": {"on_each_member's_sign": {"agree": 1, "disagree": 0, "too_close_to_tell": 1}, "on_each_pair's_order": {"agree": 1, "disagree": 0}, "mean_difference": -0.05, "mean_absolute_difference_as_percent_of_the_mean_size": 61.6, "mean_absolute_difference_in_changes_between_members_as_percent_of_their_mean_size": 78.4}, "RPBE against r2SCAN": {"on_each_member's_sign": {"agree": 1, "disagree": 0, "too_close_to_tell": 1}, "on_each_pair's_order": {"agree": 1, "disagree": 0}, "mean_difference": -2.95, "mean_absolute_difference_as_percent_of_the_mean_size": 33.3, "mean_absolute_difference_in_changes_between_members_as_percent_of_their_mean_size": 35.3}}}]}